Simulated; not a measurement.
{"film": "amorphous In–Ga–Zn oxide (In:Ga:Zn = 2:3:1)", "defect": "one added H", "method": "Plane-wave PAW DFT in VASP 6.6.1, with the potentials In_d, Ga_d_GW, Zn, O and H, at 450 eV, in a periodic amorphous cell of about 72 metal atoms, made self-consistent at the one k-point (¼, ¼, ¼). Each run begins with a rough one in PBEsol, which in a charged cell gives a BRMIX warning, as it starts from neutral atoms. Every run is a single point at a structure that r²SCAN relaxed in our DFT code, in a cell that a learned potential had quenched. A defect's structure is a minimum from a search about one site. It needn't be the lowest there, nor its charge the stable one. The cell has one defect for about 100 O, and a uniform background cancels any charge. Its O are matched to the perfect film's by the least movement, which also names any vacant site, and a distance from the defect is from the nearest of that site and its H. r²SCAN and LAK are meta-GGAs, and HSE06 is a screened hybrid. A quadrupole coupling, as NMR sees it, is C_Q = eQV_zz/h, where V_zz is the largest principal value in size of the electric field gradient at the nucleus, with the atoms at rest and no spin. η is that tensor's asymmetry, from 0 to 1, and near 1 the sign of C_Q means little. Q is 2.85783 for ²H, −25.58 for ¹⁷O, 772 for ¹¹⁵In, 107 for ⁷¹Ga and 122 for ⁶⁷Zn, in mb (Pyykkö, Mol. Phys. 116, 1328, 2018), the last good to 8%. The cores are frozen, so their polarisation is left out. The atoms described are any H, any hydroxyl's O, the nearest metal to any H on metal and, where electrons are trapped, the nearby metal or pair of metals whose spheres gain most s electrons in r²SCAN. Beside an H, those must also match the metals that hold the electrons in our DFT code. If that leaves no O or no metal, the most changed one is added, which is that within 4 Å whose 1s level the defect moves most, up or down. In, Ga and Zn count as bonded to O within 2.65, 2.35 and 2.5 Å, and to H within 2.45, 2.2 and 2.25, and H to O within 1.3.", "film's_making": "The film is modelled by 8 cubic, periodic and stoichiometric cells of 174 atoms, with no surface and no hydrogen of their own. A learned potential cooled each from a melt, at 10 K/ps from 1,900 to 700 K, at no pressure. r²SCAN relaxed the cells to zero pressure, though a cube keeps a shear stress of about 1 GPa, and aged them: it put a vacancy (neutral, and +2) or a proton at each O, or a hydride beside each metal atom, relaxed, undid that and relaxed again, and kept any form that was over 0.04 eV lower with no O–O or metal–metal bond. A wider search can still find lower ones. A sputtered or ALD film isn't made so, and its structure may differ.", "known_errors": "Against PySCF's r²SCAN with all electrons in 11 small molecules, the gradients at In, Ga and Zn were on average 10 to 12% too small with the usual potentials, and 2 to 4% with semicore ones, which free the next s and p shells. With either they were about 4% too small at O, and 3% too large at H. In four cells of amorphous InGaZnO₄, semicore potentials raised In's by 10%, Ga's by 9% and Zn's by 4%. No value here is corrected for that. In five defects' cells with the usual potentials, a cutoff of 600 eV or four k-points moved an element's in r²SCAN by under 1% on average. No larger cell was tried, and no second code has repeated a film.", "lab_check": "Against seven measured couplings of Zn, Ga and O in crystalline oxides and hydroxides, r²SCAN's median miss was 20%, which misses our bar of 15%, LAK's 20% and HSE06's 18%. r²SCAN's were 20 to 26% too small at three Ga, 43% at the one Zn, and up to 17% too large at three O. With semicore potentials, which we tried afterwards, its median miss was 18%. We found none at In or H, or in a film.", "series": "Quadrupole couplings: added H atoms in amorphous In–Ga–Zn oxide (In:Ga:Zn = 2:3:1)", "cell": {"name": "cell 2, site 93", "atoms_with_no_defect": "In24 Ga36 Zn12 O102", "side_Å": 12.98, "film's_density_g/cm³": 5.81}, "charge": "+1", "hydrogen_is": "a hydroxyl", "atoms_within_4_Å_of_the_defect_or_described_below,_by_their_numbers_in_this_cell,_xyz_in_Å": "H 174: 0.00 0.00 0.00; O 93: -0.94 0.25 0.13; O 99: 1.93 0.13 0.33; Ga 47: -1.32 -0.08 1.97; O 159: 0.08 -1.51 1.92; Ga 26: 1.57 -0.38 2.12; In 9: -1.55 2.08 -0.84; Zn 61: 2.05 1.90 -0.16; O 90: -1.41 0.61 -2.45; O 172: 1.56 -2.38 -0.52; O 94: -0.01 1.01 2.75; Ga 49: -1.98 -1.08 -1.89; Ga 54: 2.70 -0.96 -1.05; O 139: 0.58 2.72 -1.33; O 131: -1.29 -2.61 -1.18; O 103: 2.04 -0.06 -2.63; In 17: 0.48 1.40 -3.03; Ga 53: 1.16 -2.94 1.26; O 86: -2.91 0.99 1.89; Zn 60: 0.06 2.86 2.29; O 165: -1.31 3.32 0.92; O 111: -3.48 -1.08 -0.83; O 124: 1.92 2.86 1.50; Ga 35: 0.32 -3.48 -1.53; O 118: 2.63 -1.98 2.04", "nuclei": [{"nucleus": "²H of atom 174", "is": "a hydroxyl's H", "neighbours_(and_how_many_O_each_metal_has)": "nearest O at 0.979 and 1.96 Å; its O has Ga at 1.91 Å (5 O), In at 2.16 Å (6 O)", "C_Q_MHz": {"r²SCAN": 0.252, "LAK": 0.251, "HSE06": 0.253}, "η": {"r²SCAN": 0.09, "LAK": 0.09, "HSE06": 0.09}}, {"nucleus": "¹⁷O of atom 93", "is": "a hydroxyl's O", "neighbours_(and_how_many_O_each_metal_has)": "Ga at 1.91 Å (5 O), In at 2.16 Å (6 O); H at 0.979 Å", "from_the_defect_Å": 0.98, "in_the_perfect_film": "Ga at 1.85 Å (5 O), Ga at 2.02 Å (5 O), In at 2.09 Å (6 O)", "moved_from_there_Å": 0.29, "in_the_perfect_film_in_r²SCAN": {"C_Q_MHz": 5.04, "η": 0.27}, "C_Q_MHz": {"r²SCAN": -5.77, "LAK": -6.06, "HSE06": -5.76}, "η": {"r²SCAN": 0.88, "LAK": 0.78, "HSE06": 0.93}}, {"nucleus": "⁷¹Ga of atom 49", "is": "the most changed metal within 4 Å", "neighbours": "O at 1.82, 1.84, 1.86 and 1.89 Å; nearest metal Zn at 2.87 Å", "from_the_defect_Å": 2.94, "in_the_perfect_film": "O at 1.84, 1.86, 1.90, 2.02 and 2.08 Å; nearest metal Zn at 2.83 Å", "moved_from_there_Å": 0.35, "in_the_perfect_film_in_r²SCAN": {"C_Q_MHz": -15.9, "η": 0.59}, "C_Q_MHz": {"r²SCAN": 18.1, "LAK": 18.4, "HSE06": 19.0}, "η": {"r²SCAN": 0.77, "LAK": 0.77, "HSE06": 0.78}}], "other_atoms_within_4_Å": {"columns": "the atom (and its neighbours), its distance from the defect in Å, C_Q in MHz in the perfect film in r²SCAN, the same here in r²SCAN, LAK and HSE06, and η here in r²SCAN", "rows": ["O 99 (Ga2Zn) 1.96 5.57 4.44 4.13 4.61 0.62", "Ga 47 (5 O) 2.37 -17.5 14.8 14.8 15.3 0.62", "O 159 (Ga3) 2.45 5.16 5.32 5.04 5.49 0.33", "Ga 26 (5 O) 2.66 -20.0 -22.6 -22.8 -23.4 0.08", "In 9 (6 O) 2.73 127 152 150 159 0.13", "Zn 61 (4 O) 2.80 -23.8 -23.3 -23.5 -24.3 0.74", "O 90 (In3Ga) 2.89 -2.31 -3.42 -3.21 -3.56 0.56", "O 172 (Ga3) 2.89 4.77 4.80 4.49 5.02 0.33", "O 94 (Ga2Zn2) 2.93 -2.34 -1.89 -1.84 -1.94 0.59", "Ga 54 (5 O) 3.05 19.0 19.3 19.3 20.0 0.04", "O 139 (In2GaZn) 3.08 -2.93 -3.32 -3.20 -3.47 0.38", "O 131 (Ga2Zn) 3.14 5.97 5.65 5.29 5.85 0.30", "O 103 (In3Ga) 3.33 -2.11 -2.02 -1.86 -2.15 0.88", "In 17 (6 O) 3.37 121 108 108 114 0.62", "Ga 53 (5 O) 3.41 16.0 17.8 17.8 18.3 0.51", "O 86 (In2Ga) 3.61 4.98 4.71 4.37 4.95 0.37", "Zn 60 (4 O) 3.66 15.4 15.2 15.6 15.6 0.39", "O 165 (In3Zn) 3.69 1.44 1.56 1.43 1.63 0.27", "O 111 (Ga2Zn) 3.73 4.96 5.01 4.64 5.22 0.54", "O 124 (InGaZn2) 3.76 2.88 2.87 2.76 2.95 0.80", "Ga 35 (5 O) 3.81 8.7 -8.7 -8.6 -9.0 0.67", "O 118 (Ga3) 3.87 5.15 5.00 4.63 5.21 0.60"]}, "run_times": ["r²SCAN ground state, with core levels and field gradients, in VASP, 2 runs (174 to 175 atoms): 697 to 701 s each on 16 vCPUs (AMD EPYC, Intel Xeon).", "LAK ground state, with core levels and field gradients, in VASP (175 atoms): 694 s on 16 vCPUs (Intel Xeon).", "HSE06 ground state, with core levels and field gradients, in VASP (175 atoms): 4,092 s on 16 vCPUs (AMD EPYC)."]}